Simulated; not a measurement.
{"guest": "Cl", "face": "C49-TiSi₂(021)", "about": "Cl on the face and between the atoms under it. That bears on whether it gathers at the face of a growing film of TiSi2, or is buried in it. The face was cut from the crystal with a = 3.54, b = 13.59, c = 3.57 Å, with Si outermost. By rev-vdW-DF2's static energies this ending would take up more Si even at the film's Si-poor limit, so the real face would probably be partly covered.", "coverage": "1 Cl atom in the cell, or 1.2 on each nm²", "method": "Plane-wave PAW DFT in VASP 6.6.1, with its usual datasets at 450 eV. rev-vdW-DF2 made the structures, from the proposals of the learned potential PET-MAD. RPBE, BEEF-vdW and r²SCAN+rVV10 are single points on those, with all lengths scaled to each one's own lattice. The face is an ideal one, in a small cell with no other defect, and energies are electronic unless they say otherwise. The slab is Ti24Si48, 11.8 Å thick with its lowest 24 atoms held, in a cell of 0.81 nm² by 25.3 Å. Its k-mesh is 2×2 shifted for structures and 4×4 shifted for energies, which are extrapolated from a Gaussian smearing of 0.2 eV, and have a dipole correction. The slab's runs have no spin, and each state was tested for a magnet from one start in rev-vdW-DF2. Against rev-vdW-DF2's, lengths are +0.8% in RPBE, -0.1% in BEEF-vdW, -0.4% in r²SCAN+rVV10. A depth is measured from the surface that a ball of radius 4 Å traces as it rolls over the film's nuclei. An atom is on the face where that is negative, shallow down to 2.37 Å, and deep from there to 4.73 Å.", "search": "PET-MAD relaxed 224 starts of the atom, on the face and under it, and found 15 minima that leave the other atoms on their sites. DFT relaxed the lowest few of each zone, and also started in up to three shallow holes where PET-MAD has no minimum. A zone's state is the lowest that ended there. Any structure in which whole planes of the film had slid was set aside, even if lower, since these values are for the unfaulted film. PET-MAD then tried 96 bands between near minima, and 48 pushes of the atom. A top is the highest saddle that DFT converged on the lowest route that was found between two states, and was followed down on both sides. A route may begin at any site on the face whose depth is less than −0.8 Å, since moves along the face are taken to be easier. A lower state or route may exist, and a hop this near the face needn't have the bulk's barrier. Last, as a test, each buried state with a film atom over 0.6 Å off its clean site was shaken at random, by about 0.08 Å an atom, and relaxed again. One such shake can miss an unstable state.", "known_errors": ["Our check against measurements, mostly quoted ones, had only lone atoms in pure metals, with no halogen and only two on a lattice site. It added the interstitials' zero-point energies. For the deepest H's energy against the enthalpy of solution in the bulk, in 14 cases (H), rev-vdW-DF2 was off by a mean 0.11 eV (24% of their mean size), and by 21% in the changes between them, which met our mark. The first figure is 42% in RPBE, 52% in BEEF-vdW and 23% in r²SCAN+rVV10. For the face's state against the deepest, beside the enthalpy of segregation, in 15 cases (C, S, Si and H), rev-vdW-DF2 was off by a mean 0.29 eV (23% of their mean size), and by 56% in the changes between them, which missed our mark. The first figure is 25% in RPBE, 25% in BEEF-vdW and 30% in r²SCAN+rVV10. Those on a lattice site were off by 0.70 eV (50%) and 0.75 eV (79%), against measurements that we had marked beforehand as weak.", "For the barriers against measured ones, most of which are of diffusion in the bulk and were set beside the inner hop's, in 15 cases (C, H, N and O), rev-vdW-DF2 was off by a mean 0.24 eV (18% of their mean size), and by 34% in the changes between them, which missed our mark. The first figure is 17% in RPBE, 19% in BEEF-vdW and 19% in r²SCAN+rVV10.", "In random samples, the differences between a case's states and tops moved by a mean 0.01 eV (1% of their mean size) and at most 0.10 eV, in 174 cases, with two more k-points each way in rev-vdW-DF2. Lone atoms' formation energies then moved by a mean 0.01 eV (1% of their mean size) and at most 0.14 eV, in 171 cases. The Bader charges' grid wasn't tested.", "Our DFT code, a second code with its own datasets, differed on the energies between states and tops by a mean 0.02 eV (1% of their mean size) and at most 0.14 eV, in 122 cases, and in r²SCAN+rVV10 by a mean 0.02 eV (1% of their mean size) and at most 0.15 eV, in 122 cases. It didn't repeat the formation energies.", "On lattice sites, a larger slab moved those differences in rev-vdW-DF2 by a mean 0.11 eV (13% of their mean size) and at most 0.53 eV, in 18 cases, and the formation energies by a mean 0.09 eV (5% of their mean size) and at most 0.59 eV, in 20 cases.", "Between the atoms, a larger slab moved those differences in rev-vdW-DF2 by a mean 0.08 eV (4% of their mean size) and at most 0.37 eV, in 9 cases, and the formation energies by a mean 0.05 eV (4% of their mean size) and at most 0.20 eV, in 9 cases.", "With three times the starts, on the same potential, 1 of 119 states and 1 of 15 tops were new or over 0.05 eV lower."], "states": {"on the face": {"formation_energy_eV": {"from": "HCl less ½ H2, in the gas", "rev-vdW-DF2": -1.43, "RPBE": -0.97, "BEEF-vdW": -1.27, "r²SCAN+rVV10": -1.46, "range": "0.49 eV, 38% of their mean size", "signs": "agree"}, "in_rev-vdW-DF2": {"depth_Å": -2.12, "height_over_the_clean_face's_outermost_atoms_Å": 1.19, "nearest_neighbours_Å": {"Si": [2.17], "Ti": [2.58]}, "bader_charge_e": -0.72, "largest_move_of_a_film_atom_Å": 0.32, "strain_energy_of_the_film_without_its_guests_on_the_structures_mesh_eV": 0.2, "wavenumbers_cm-1": "105 141 277", "it_and_its_neighbours_Å": "Cl 0.00 0.00 1.19; Si -1.14 0.79 -0.48; Ti 1.12 -0.78 -1.00"}}, "shallow": {"formation_energy_eV": {"from": "HCl less ½ H2, in the gas", "rev-vdW-DF2": 5.09, "RPBE": 5.69, "BEEF-vdW": 5.59, "r²SCAN+rVV10": 5.57, "range": "0.60 eV, 11% of their mean size", "signs": "agree"}, "energy_over_that_on_the_face_eV": {"rev-vdW-DF2": 6.52, "RPBE": 6.66, "BEEF-vdW": 6.86, "r²SCAN+rVV10": 7.03, "range": "0.51 eV, 8% of their mean size", "signs": "agree"}, "in_rev-vdW-DF2": {"depth_Å": 1.77, "height_over_the_clean_face's_outermost_atoms_Å": -2.35, "nearest_neighbours_Å": {"Si": [2.11, 2.42], "Ti": [2.38, 2.47]}, "bader_charge_e": -1.01, "largest_move_of_a_film_atom_Å": 1.15, "strain_energy_of_the_film_without_its_guests_on_the_structures_mesh_eV": 3.97, "wavenumbers_cm-1": "197 275 371", "it_and_its_neighbours_Å": "Cl 0.00 0.00 -2.35; Si -0.82 0.85 -4.10; Ti 0.68 0.67 -0.17; Si 0.37 -2.39 -2.17; Ti 1.50 -0.81 -4.13"}}, "deep": {"formation_energy_eV": {"from": "HCl less ½ H2, in the gas", "rev-vdW-DF2": 6.08, "RPBE": 6.79, "BEEF-vdW": 6.73, "r²SCAN+rVV10": 6.75, "range": "0.71 eV, 11% of their mean size", "signs": "agree"}, "energy_over_that_on_the_face_eV": {"rev-vdW-DF2": 7.51, "RPBE": 7.76, "BEEF-vdW": 8.0, "r²SCAN+rVV10": 8.22, "range": "0.71 eV, 9% of their mean size", "signs": "agree"}, "in_rev-vdW-DF2": {"depth_Å": 4.54, "height_over_the_clean_face's_outermost_atoms_Å": -5.26, "nearest_neighbours_Å": {"Si": [2.13], "Ti": [2.26, 2.31, 2.31]}, "bader_charge_e": -1.03, "largest_move_of_a_film_atom_Å": 1.11, "strain_energy_of_the_film_without_its_guests_on_the_structures_mesh_eV": 4.53, "wavenumbers_cm-1": "315 367 406", "it_and_its_neighbours_Å": "Cl 0.00 0.00 -5.26; Si 1.05 1.84 -5.40; Ti -1.84 0.13 -3.94; Ti 1.28 -1.69 -4.34; Ti -0.16 -0.87 -7.39"}}}, "barriers": {"rates": "By transition-state theory for one atom, at kT/h over the highest in free energy of the top and the two states, with no tunnelling or count of equivalent paths. Only that atom vibrates, harmonically and as in rev-vdW-DF2, with modes under 50 cm⁻¹ raised to that. At a top it has the two modes across its own motion.", "°C": [200, 300, 400], "from the face to the shallow state": {"route": "PET-MAD's route has 4 saddles, of which DFT tried the highest 1. DFT tried the tops of 3 routes.", "inward": {"barrier_eV": {"rev-vdW-DF2": 6.52, "RPBE": 6.66, "BEEF-vdW": 6.89, "r²SCAN+rVV10": 7.03, "range": "0.51 eV, 8% of their mean size"}, "rev-vdW-DF2_zero_point_change_to_the_top_eV": 0.01, "rev-vdW-DF2_prefactor_at_300_°C_per_s": "1.5e+12", "log10_rate_constant_per_s": {"rev-vdW-DF2": [-57.4, -45.2, -36.7], "RPBE": [-58.7, -46.3, -37.7], "BEEF-vdW": [-61.3, -48.5, -39.5], "r²SCAN+rVV10": [-62.6, -49.6, -40.4], "range": [5.2, 4.4, 3.7]}}, "outward": {"no_single_barrier_or_rate": "On PET-MAD the route passes a minimum 4.8 eV under this state, at a depth of -0.5 Å, from which it has to climb 1.0 eV. If it is that deep, it would hold the atom, and the top's height wouldn't give the time that this way takes.", "top_over_this_state_eV": {"rev-vdW-DF2": 0.01, "RPBE": -0.01, "BEEF-vdW": 0.03, "r²SCAN+rVV10": -0.02, "range": "0.05 eV, of values near zero"}}, "top_in_rev-vdW-DF2": {"depth_Å": 1.65, "height_over_the_clean_face's_outermost_atoms_Å": -2.27, "nearest_neighbours_Å": {"Si": [2.11, 2.38], "Ti": [2.34]}, "bader_charge_e": -0.97, "largest_move_of_a_film_atom_Å": 1.33, "strain_energy_of_the_film_without_its_guests_on_the_structures_mesh_eV": 3.97, "wavenumbers_cm-1": "252 367", "it_and_its_neighbours_Å": "Cl 0.00 0.00 -2.27; Si -0.35 0.92 -4.14; Ti 0.92 0.55 -0.19; Si 0.83 -2.23 -2.20"}, "minima_on_its_two_sides_in_rev-vdW-DF2": {"outer": {"is": "with one of the film's atoms moved by over 1.5 Å", "depth_Å": -0.64, "eV_against_the_top_on_the_structures_mesh": -4.55}, "inner": {"is": "shallow", "depth_Å": 1.72, "eV_against_the_top_on_the_structures_mesh": -0.02}}}, "from the shallow state to the deep state": {"route": "PET-MAD's route has 8 saddles, of which DFT tried the highest 1. DFT tried the tops of 2 routes.", "inward": {"no_single_barrier_or_rate": "In rev-vdW-DF2 on the structures' mesh, the route passes a minimum 2.12 eV under this state, at a depth of 2.0 Å, from which it has to climb 4.08 eV. That minimum would hold the atom, and the top's height wouldn't give the time that this way takes.", "top_over_this_state_eV": {"rev-vdW-DF2": 1.85, "RPBE": 1.79, "BEEF-vdW": 1.86, "r²SCAN+rVV10": 1.96, "range": "0.17 eV, 9% of their mean size"}}, "outward": {"no_single_barrier_or_rate": "Past its top, the route falls to a minimum 2.12 eV under the state that it leads to, at a depth of 2.0 Å, in rev-vdW-DF2 on the structures' mesh. That minimum would hold the atom, and the top's height wouldn't give the time that this way takes.", "top_over_this_state_eV": {"rev-vdW-DF2": 0.86, "RPBE": 0.69, "BEEF-vdW": 0.72, "r²SCAN+rVV10": 0.77, "range": "0.17 eV, 22% of their mean size"}}, "top_in_rev-vdW-DF2": {"depth_Å": 3.97, "height_over_the_clean_face's_outermost_atoms_Å": -4.67, "nearest_neighbours_Å": {"Si": [2.14, 2.59], "Ti": [2.22, 2.26]}, "bader_charge_e": -1.03, "largest_move_of_a_film_atom_Å": 1.2, "strain_energy_of_the_film_without_its_guests_on_the_structures_mesh_eV": 4.75, "wavenumbers_cm-1": "331 413", "it_and_its_neighbours_Å": "Cl 0.00 0.00 -4.67; Si -0.37 1.62 -6.01; Ti 1.03 -1.94 -4.31; Ti -2.14 0.03 -3.94; Si 1.35 0.02 -2.46"}, "minima_on_its_two_sides_in_rev-vdW-DF2": {"outer": {"is": "with one of the film's atoms moved by over 1.5 Å", "depth_Å": 2.05, "eV_against_the_top_on_the_structures_mesh": -4.08}, "inner": {"is": "deep", "depth_Å": 4.54, "eV_against_the_top_on_the_structures_mesh": -0.9}}}}, "doubts": ["Some of these results are doubtful; see the notes after them."], "notes_on_the_results": {"doubts": ["The shallow state isn't the lowest that was found. A structure with one of the film's atoms moved by over 1.5 Å lies 2.88 eV lower, in rev-vdW-DF2 on the structures' mesh, and such structures weren't sought for themselves.", "The deep state isn't the lowest that was found. A structure with one of the film's atoms moved by over 1.5 Å lies 3.63 eV lower, in rev-vdW-DF2 on the structures' mesh, and such structures weren't sought for themselves."]}, "run_times": ["rev-vdW-DF2 single points on a crystal at several volumes in VASP (6 atoms): 1,139 s on 16 vCPUs (AMD EPYC).", "RPBE single points on a crystal at several volumes in VASP (6 atoms): 303 s on 16 vCPUs (Intel Xeon).", "BEEF-vdW single points on a crystal at several volumes in VASP (6 atoms): 1,017 s on 16 vCPUs (AMD EPYC).", "r²SCAN+rVV10 single points on a crystal at several volumes in VASP (6 atoms): 1,072 s on 16 vCPUs (AMD EPYC).", "a search with the learned potential PET-MAD, 6 runs (72 to 73 atoms): 33 to 9,680 s each on 16 vCPUs (AMD EPYC, Intel Xeon).", "rev-vdW-DF2 relaxation of a slab in VASP, with the learned potential PET-MAD choosing the steps, 20 runs (72 to 73 atoms): 396 to 5,257 s each on 16 vCPUs (AMD EPYC, Intel Xeon).", "rev-vdW-DF2 single point on a slab in VASP, with Bader's charges by critic2, 6 runs (72 to 73 atoms): 879 to 2,401 s each on 16 vCPUs (AMD EPYC, Intel Xeon).", "RPBE, BEEF-vdW and r²SCAN+rVV10 single points on a slab in VASP, 6 runs (72 to 73 atoms): 3,899 to 8,214 s each on 16 vCPUs (AMD EPYC, Intel Xeon).", "rev-vdW-DF2 test for spin in VASP (72 atoms): 1,034 s on 16 vCPUs (Intel Xeon).", "rev-vdW-DF2 test for spin, force constants of a guest, and single point without it in VASP, 5 runs (73 atoms): 1,606 to 8,302 s each on 16 vCPUs (AMD EPYC).", "rev-vdW-DF2 search for a saddle in VASP, with the learned potential PET-MAD choosing the steps, 5 runs (73 atoms): 1,284 to 2,616 s each on 16 vCPUs (AMD EPYC, Intel Xeon).", "rev-vdW-DF2 relaxations from a saddle's two sides in VASP, with the learned potential PET-MAD choosing the steps, 2 runs (73 atoms): 4,131 to 8,677 s each on 16 vCPUs (AMD EPYC, Intel Xeon).", "rev-vdW-DF2 band between two minima in VASP, with the learned potential PET-MAD choosing the steps, 2 runs (73 atoms): 13,387 to 15,527 s each on 32 vCPUs (AMD EPYC, Intel Xeon).", "rev-vdW-DF2 relaxation of a molecule, and its single points in four functionals, in VASP, 2 runs (2 atoms): 132 to 182 s each on 16 vCPUs (AMD EPYC)."]}